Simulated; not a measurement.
{"title": "The residual resistivity of IrSi (MnP type) with Ir on sites of Si, 6.0 for each 100 of all its sites, which is 12% of its Si sites", "composition, at.%": {"Si": 44.0, "Ir": 56.0}, "the perfect crystal": "IrSi (MnP type), Pnma (62)", "series": ["The residual resistivity of IrSi (MnP type) with Ir on sites of Si", "The residual resistivity of IrSi (MnP type) with defects, about 6 for each 100 of all the crystal's sites", "The residual resistivity of silicides with the other element on sites of Si, about 6 for each 100 of all the crystal's sites"], "method": "The Kubo–Greenwood formula, summed by our own script on the levels and velocities of plane-wave PAW DFT in VASP 6.6.1, in r²SCAN, PBEsol and LDA, all on structures that PBEsol relaxed at 400 eV on 2×2×2 k-points. Each method has one self-consistent run on each cell, on 8 other inequivalent k-points, at 400 eV, with a Gaussian smearing of 0.1 eV and the PBE PAW datasets Si and Ir. The runs have no spin, and no moments were tried. A periodic cell conducts perfectly by itself, so each one's conductivity, as a mean over directions, was summed with an added scattering rate η of 0.1 to 0.5 eV (a Lorentzian's half width), and fitted to 1/(ρ + aη) + cη. The result is the cells' mean ρ, and the extrapolation is our own. The atoms are at rest, so it leaves out phonons, as well as grain boundaries, surfaces, spin–orbit coupling and localisation beyond the cell.", "structures found by": "Three supercells of different shapes each had 100 Si and 100 Ir sites. In each, 12 random Si atoms were replaced by Ir. Each cell was shaken and relaxed on the learned potential PET-MAD, and PBEsol then relaxed its atoms and its cell. The disorder is frozen in, and wasn't annealed. We didn't calculate whether the crystal would hold so much, or would hold it in this form, so a real film may instead have other defects, clusters or a second phase.", "our tests": "We compared about 680 of our results with about 3 defects for each 100 sites, in PBEsol, with the dilute limit by another method and program, which they needn't match exactly. In hosts with ample carriers, about 530 defects with no spin gave a median of 0.99 times that limit, with four fifths between 0.78 and 1.22 times, and all between 0.3 and 2.5. Another 70 weak scatterers, whose limit is under 5 µΩ·cm, gave 0.8 to 2.3 times, and 34 that were run with spin 0.2 to 1.9. In semimetals and other hosts with few carriers, 46 gave 0.1 to 3.3 times. That leaves out the cases that we call unresolved and ten whose guests lay in another place, and no larger amount was compared. The functionals share these errors, so their spread is no bound on them.", "lab check": "This method narrowly passed its lab check on crystals. r²SCAN (or PBEsol, for three with moments) was off by a factor of 1.32 on average, where our limit for passing is 1.35, against the measured residual resistivities of 21 crystals with 2 to 26% of vacancies or solutes. It gave 0.6 to 1.3 times the measured value, but 3.5 times for one nitride whose perfect crystal is unstable. It put in the right order all ten pairs that differ only in amount, and whose measured values differ by over 20%. None had interstitials or exchanged atoms, and none was of NiAl, TiN, Ru, Mo, Rh or Ir.", "doubts": ["Some of these results are doubtful; see the notes after them."], "results": {"r²SCAN": {"the residual resistivity, in µΩ·cm": 227, "the same from each cell alone, µΩ·cm": [208, 223, 249], "the same from η of 0.2 to 0.6 eV, µΩ·cm": 225, "the same for the perfect crystal, which should give zero, µΩ·cm": 1.8, "states at the Fermi level, per eV and atom": 0.4, "the perfect crystal's states there": 0.33}, "PBEsol": {"the residual resistivity, in µΩ·cm": 215, "the same from each cell alone, µΩ·cm": [198, 212, 235], "the same from η of 0.2 to 0.6 eV, µΩ·cm": 214, "the same for the perfect crystal, which should give zero, µΩ·cm": 2.3, "states at the Fermi level, per eV and atom": 0.44, "the perfect crystal's states there": 0.36}, "LDA": {"the residual resistivity, in µΩ·cm": 214, "the same from each cell alone, µΩ·cm": [197, 211, 233], "the same from η of 0.2 to 0.6 eV, µΩ·cm": 212, "the same for the perfect crystal, which should give zero, µΩ·cm": 2.3, "states at the Fermi level, per eV and atom": 0.44, "the perfect crystal's states there": 0.36}}, "the methods' range, as % of their mean": 6, "the resistivity over the number of defects for each 100 of all the sites, µΩ·cm": {"r²SCAN": 38, "PBEsol": 36, "LDA": 36}, "each element's rough share of the states at the Fermi level within the atoms' spheres, in r²SCAN, %": {"Si": 8, "Ir": 92}, "the relaxed cells, in PBEsol": {"density, g/cm³": 13.9, "the perfect crystal's density, g/cm³": 13.0, "swelling over the perfect crystal with as many sites, % by volume (unsure by 0.5 points or more)": 2.4, "the largest principal strain of any cell against the perfect crystal, at equal volumes, % (unsure by up to 2 points)": 6.2, "rms move of the atoms from their sites, Å": 0.19, "shortest and typical distance from an atom of the first element to the nearest of the second, Å": {"Si–Si": [2.61, 2.72], "Si–Ir": [2.31, 2.39], "Ir–Ir": [2.45, 2.65]}}, "the first cell": {"vectors, Å": [[-5.464, -3.489, 12.182], [-5.457, 13.895, -0.014], [-10.907, -6.938, -6.071]], "atoms, Å": [["Si", -9.88, -2.54, -2.48], ["Si", -11.95, -4.22, 8.68], ["Si", -14.52, -4.36, 6.57], ["Si", -9.99, 0.93, -2.57], ["Si", -11.92, -0.92, 8.6], ["Si", -7.21, 0.92, -0.34], ["Si", -14.65, -0.86, 6.48], ["Si", -15.49, 0.85, 3.59], ["Si", -11.87, 2.66, 2.63], ["Si", -12.64, 0.83, 5.57], ["Si", -14.66, 2.71, 0.41], ["Si", -9.89, 4.34, -2.64], ["Si", -11.87, 2.57, 8.61], ["Si", -14.69, 2.53, 6.45], ["Si", -15.41, 4.36, 3.49], ["Si", -11.9, 6.02, 2.65], ["Si", -12.7, 4.29, 5.63], ["Si", -14.64, 6.06, 0.41], ["Si", -10.01, 7.74, -2.64], ["Si", -11.9, 6.09, 8.74], ["Si", -7.25, 7.73, -0.33], ["Si", -9.92, -6.08, 3.51], ["Si", -11.86, 9.45, 2.56], ["Si", -12.65, 7.82, 5.62], ["Si", -9.12, -4.41, 0.46], ["Si", -9.9, -6.05, 9.75], ["Si", -11.74, 9.61, 8.62], ["Si", -9.12, -4.28, 6.47], ["Si", -9.9, -2.6, 3.45], ["Si", -6.42, -0.86, 2.57], ["Si", -7.15, -2.59, 5.58], ["Si", -9.17, -0.84, 0.51], ["Si", -9.89, -2.57, 9.42], ["Si", -6.46, -0.81, 8.64], ["Si", -1.74, 0.95, -0.49], ["Si", -9.16, -0.88, 6.48], ["Si", -9.95, 0.88, 3.51], ["Si", -6.4, 2.63, 2.53], ["Si", -7.28, 0.86, 5.59], ["Si", -9.15, 2.67, 0.45], ["Si", -10.02, 0.87, 9.62], ["Si", -6.5, 2.54, 8.73], ["Si", -7.31, 0.9, 11.82], ["Si", -9.18, 2.58, 6.52], ["Si", -9.93, 4.33, 3.5], ["Si", -6.45, 6.08, 2.81], ["Si", -7.2, 4.26, 5.67], ["Si", -9.19, 6.01, 0.4], ["Si", -9.96, 4.28, 9.48], ["Si", -17.3, -0.98, 2.52], ["Si", -18.07, -2.73, 5.77], ["Si", -9.16, 6.03, 6.58], ["Si", -9.96, 7.74, 3.53], ["Si", -7.25, 7.8, 5.66], ["Si", -9.2, 9.42, 0.47], ["Si", -17.37, 2.67, 2.53], ["Si", -9.16, 9.55, 6.6], ["Si", -4.57, -2.64, 3.59], ["Si", -6.53, 12.91, 2.57], ["Si", -18.16, 4.4, -0.43], ["Si", -17.36, 6.16, 2.63], ["Si", -18.2, 4.5, 5.57], ["Si", -3.71, -0.79, 6.52], ["Si", -4.49, 0.83, 3.5], ["Si", -12.63, -6.12, -0.48], ["Si", -15.38, -6.0, 3.39], ["Si", -11.79, -4.4, 2.61], ["Si", -12.54, -6.01, 5.8], ["Si", -14.62, -4.42, 0.33], ["Si", -4.47, 4.36, 3.62], ["Si", -11.87, -0.8, -3.3], ["Si", -12.64, -2.64, -0.43], ["Si", -3.74, 6.12, 0.4], ["Si", -15.33, -2.74, 3.55], ["Si", -11.86, -0.87, 2.51], ["Si", -12.7, -2.59, 5.55], ["Si", -15.4, 0.87, -2.47], ["Si", -11.88, 2.58, -3.53], ["Si", -12.67, 0.98, -0.41], ["Si", -14.6, 2.49, -5.53], ["Si", -15.38, 4.32, -2.65], ["Si", -11.92, 6.07, -3.52], ["Si", -12.68, 4.39, -0.47], ["Si", -19.9, 2.63, 6.55], ["Si", -10.0, -6.09, -2.63], ["Si", -11.82, 9.58, -3.57], ["Si", -12.64, 7.73, -0.4], ["Si", -14.69, -7.68, 6.63], ["Ir", -7.23, -2.57, -0.61], ["Ir", -10.82, -5.92, 7.45], ["Ir", -10.93, -0.81, -1.13], ["Ir", -13.55, -6.09, 8.08], ["Ir", -8.23, -0.58, -1.85], ["Ir", -10.89, -2.63, 7.23], ["Ir", -10.93, 2.7, -1.26], ["Ir", -13.64, -2.53, 7.82], ["Ir", -8.2, 2.42, -1.87], ["Ir", -10.91, 0.95, 1.26], ["Ir", -16.49, 2.68, 4.8], ["Ir", -13.66, 1.17, 1.85], ["Ir", -13.7, 2.56, 4.28], ["Ir", -7.18, 4.32, -0.5], ["Ir", -10.94, 0.81, 7.32], ["Ir", -10.95, 6.01, -1.27], ["Ir", -13.66, 0.87, 7.86], ["Ir", -8.22, 6.21, -1.86], ["Ir", -10.9, 4.36, 1.24], ["Ir", -16.36, 6.09, 4.91], ["Ir", -13.65, 4.36, 1.82], ["Ir", -13.69, 6.06, 4.31], ["Ir", -14.5, 6.1, 6.7], ["Ir", -10.93, 4.39, 7.33], ["Ir", -10.92, 9.48, -1.27], ["Ir", -13.66, 4.09, 7.88], ["Ir", -8.23, 9.3, -1.87], ["Ir", -10.89, 7.69, 1.24], ["Ir", -10.87, -4.33, 4.83], ["Ir", -13.61, 7.7, 1.84], ["Ir", -8.15, -4.32, 4.23], ["Ir", -7.33, 11.28, -0.5], ["Ir", -10.89, 7.75, 7.3], ["Ir", -5.48, -0.63, -1.27], ["Ir", -13.58, 8.05, 7.96], ["Ir", -8.2, -4.17, 10.2], ["Ir", -5.47, -2.67, 1.27], ["Ir", -10.95, -0.89, 4.81], ["Ir", -8.14, -2.61, 1.75], ["Ir", -8.21, -0.91, 4.21], ["Ir", -5.4, -2.52, 7.26], ["Ir", -5.46, 2.47, -1.32], ["Ir", -8.11, -2.59, 7.82], ["Ir", -8.2, -0.85, 10.31], ["Ir", -5.39, 0.86, 1.23], ["Ir", -10.94, 2.61, 4.88], ["Ir", -8.17, 0.91, 1.83], ["Ir", -8.2, 2.63, 4.24], ["Ir", -5.48, 0.94, 7.27], ["Ir", -5.52, 6.19, -1.28], ["Ir", -8.23, 0.86, 7.89], ["Ir", -8.25, 2.63, 10.38], ["Ir", -5.39, 4.53, 1.37], ["Ir", -10.94, 6.02, 4.88], ["Ir", -8.13, 4.4, 1.85], ["Ir", -8.19, 6.02, 4.37], ["Ir", -16.3, -2.81, 1.26], ["Ir", -10.96, 5.71, 11.14], ["Ir", -8.16, 4.28, 7.88], ["Ir", -8.21, 5.7, 10.35], ["Ir", -6.27, 9.63, 2.5], ["Ir", -5.44, 7.58, 1.32], ["Ir", -10.88, 9.48, 4.87], ["Ir", -8.18, 7.67, 1.86], ["Ir", -8.16, 9.57, 4.34], ["Ir", -10.04, 7.63, 9.72], ["Ir", -18.33, 0.8, 5.48], ["Ir", -16.38, 0.89, 1.3], ["Ir", -10.99, 9.56, 11.0], ["Ir", -8.18, 7.8, 7.94], ["Ir", -19.21, 2.77, 4.18], ["Ir", -3.59, -1.01, 0.42], ["Ir", -5.31, 11.53, 1.05], ["Ir", -5.49, -0.84, 4.85], ["Ir", -8.27, 11.03, 1.97], ["Ir", -2.78, -0.88, 4.26], ["Ir", -4.61, -2.43, 9.68], ["Ir", -16.41, 4.43, 1.25], ["Ir", -16.42, -7.44, 4.96], ["Ir", -19.11, 4.4, 1.83], ["Ir", -13.66, -7.52, 4.34], ["Ir", -11.78, -4.35, -3.63], ["Ir", -3.63, 2.73, 0.51], ["Ir", -10.88, -6.33, -4.93], ["Ir", -5.46, 2.57, 4.78], ["Ir", -2.69, 0.8, 1.86], ["Ir", -13.62, -4.39, -1.87], ["Ir", -10.87, -6.11, 1.21], ["Ir", -16.39, -4.42, 4.89], ["Ir", -13.6, -6.0, 1.77], ["Ir", -13.62, -4.48, 4.32], ["Ir", -10.84, -2.35, -4.79], ["Ir", -5.46, 6.06, 5.05], ["Ir", -13.59, -2.28, -4.1], ["Ir", -13.67, -0.84, -1.63], ["Ir", -14.47, -0.89, 0.74], ["Ir", -10.88, -2.66, 1.22], ["Ir", -16.42, -1.02, 4.83], ["Ir", -13.58, -2.95, 1.87], ["Ir", -13.69, -0.85, 4.12], ["Ir", -16.33, -2.72, 7.38], ["Ir", -16.4, 2.64, -1.16], ["Ir", -13.62, 0.75, -4.16], ["Ir", -13.66, 2.66, -1.83], ["Ir", -16.41, 0.88, 7.24], ["Ir", -16.4, 6.02, -1.3], ["Ir", -13.59, 4.3, -4.26], ["Ir", -13.69, 6.15, -1.87], ["Ir", -16.39, 4.27, 7.29], ["Ir", -10.91, -4.33, -1.23], ["Ir", -13.65, 7.94, -4.36], ["Ir", -8.18, -4.58, -1.82]]}, "notes_on_the_results": {"doubts": ["In our other runs, in r²SCAN and PBEsol, this crystal distorted throughout a point defect's cell, so part of the value may come from the host's own distortion.", "A cell changed its shape by 6%, which a film's surroundings might not allow."]}, "run_times": ["relaxations with the learned potential PET-MAD, and not DFT, 4 runs (200 atoms): 25 to 1,089 s each on 4 vCPUs (Intel Xeon).", "PBEsol relaxation, in VASP, 8 runs (200 atoms): 499 to 6,334 s each on 32 vCPUs (AMD EPYC, Intel Xeon).", "r²SCAN single point with optical matrix elements, in VASP, 6 runs (200 atoms): 1,287 to 6,073 s each on 32 vCPUs (AMD EPYC, Intel Xeon).", "PBEsol single point with optical matrix elements, in VASP, 6 runs (200 atoms): 1,130 to 5,102 s each on 32 vCPUs (AMD EPYC, Intel Xeon).", "LDA single point with optical matrix elements, in VASP, 6 runs (200 atoms): 1,239 to 4,007 s each on 32 vCPUs (AMD EPYC, Intel Xeon)."]}